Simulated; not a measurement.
{"formula": "GaPaCl5", "space_group": "C2/c", "property": "relaxed structure and formation energy", "method": {"name": "r²SCAN+rVV10", "program": "dft", "known_error": "On compounds of Pa to Cm in our tests, with or without rVV10, it missed over 50 measured formation enthalpies by 0.07 to 0.08 eV per atom and 147 volumes by 2.2% on average. Its competing phases and elements may have used any of our builds. Put on one zero, their energies agreed within 0.13 meV per atom in nine of ten, but about one magnetic run in fifty ended in another state."}, "notes": ["The values with spin–orbit coupling rest on a further run, with no atom moved and the spins started along c. All the others leave it out. With Pa to Cm we haven't tested the coupling's effect on the formation energy against measurement, and it can differ much between functionals and between programs.", "The hull is built from a list of measured and predicted phases of these elements, in the same method. Most of those were relaxed by a learned potential and then loosely by DFT, which in a few left the potential's cell as it was.", "In our tests the cohesive energies of Th to Cm missed by up to 1 eV per atom.", "A label such as Cl1 counts that element's sites, in the structure's order.", "Our list of phases has no other structure of this formula, so none was compared.", "Few compounds of Pa have been made, so a missing competing phase is likelier than usual.", "A partly filled 5f shell has several states in r²SCAN, and a calculation can end in one that is up to 0.1 eV per atom above the lowest, with another gap and another ranking of the magnetic orders.", "The moments on protactinium are the spins alone, without the orbital moment, which opposes the spin and is usually as large or larger. The real moments on protactinium, and their order, may be quite different, or they may vanish.", "Protactinium has no stable isotope, so this crystal is radioactive.", "With spin–orbit coupling a gap in r²SCAN+rVV10 is usually too narrow, so it needn't be nearer the real one than the gap without.", "r²SCAN+rVV10 can choose the wrong magnetic order, or give one to a crystal that really has none."], "caution": "Some of these results are doubtful; see the notes after them.", "values": {"formation_energy_eV_per_atom": -1.784, "energy_above_hull_meV_per_atom": 126, "cohesive_energy_eV_per_atom": 4.13, "band_gap_eV": 1.15, "gap_is_direct": true, "least_direct_gap_eV": 1.15, "density_g_per_cm3": 3.6, "volume_Å3_per_atom": 31.51, "magnetic_order": "antiferromagnetic", "kind_of_order_is_decided_in_this_method": false, "net_moment_μB_per_formula_unit": 0.0, "formation_energy_with_spin_orbit_eV_per_atom": -1.781, "band_gap_with_spin_orbit_eV": 0.88, "dimensions_of_bonding": 3, "is_polar": false, "nearest_neighbours_Å": {"Pa–Cl": 2.59, "Ga–Cl": 2.9}, "neighbours": {"Ga": "5 Cl (2 at 2.90, 2 at 2.98 and 1 at 3.22 Å) [2 more Cl at 3.58 Å]", "Pa": "6 Cl (2 at 2.59, 2 at 2.62 and 2 at 2.74 Å) [PaCl₆ octahedron, angles 87 to 93°]", "Cl1": "2 Pa at 2.74 Å (151° apart) and 1 Ga at 3.22 Å", "Cl2": "1 Pa at 2.62 Å and 1 Ga at 2.90 Å", "Cl3": "1 Pa at 2.59 Å and 1 Ga at 2.98 Å"}, "lowest_mixture_of_other_formulas": [{"formula": "PaCl4", "space_group": "I4_1/a", "share_of_atoms": 0.714, "formation_energy_eV_per_atom": -2.297, "structure_is_by_analogy": true}, {"formula": "GaCl2", "space_group": "C2/m", "share_of_atoms": 0.214, "formation_energy_eV_per_atom": -1.258, "structure_is_by_analogy": true}, {"formula": "Ga", "share_of_atoms": 0.071}], "energy_above_that_mixture_meV_per_atom": 126}, "structure": {"cell": {"a": 11.48, "b": 7.945, "c": 10.628, "beta": 114.47}, "sites": [["Ga", "4e", 0, 0.4912, 0.25], ["Pa", "4a", 0, 0, 0], ["Cl", "4e", 0, 0.0858, 0.25], ["Cl", "8f", 0.0906, 0.3025, 0.9974], ["Cl", "8f", 0.2281, 0.1213, 0.633]], "relaxed_in": "r²SCAN+rVV10", "before_relaxation": {"source": "a calculated one from the Alexandria database", "space_group": "C2/c", "cell": {"a": 12.318, "b": 8.825, "c": 10.544, "beta": 116.64}, "sites": [["Ga", "4e", 0, 0.4943, 0.25], ["Pa", "4a", 0, 0, 0], ["Cl", "4e", 0, 0.0943, 0.25], ["Cl", "8f", 0.0466, 0.2848, 0.966], ["Cl", "8f", 0.2307, 0.0567, 0.6366]]}}, "notes_on_the_results": {"notes": ["DFT reaches this structure both by itself and after a learned potential has taken the relaxation's first steps. No distortion of lower symmetry was looked for, except any that an order of spins or orbitals brings, so the crystal may be unstable against one.", "The lowest orders that were compared lie within 1 meV per magnetic atom of each other, so in this method the crystal would order only below about 10 K, if at all, unless other pairs of spins couple more strongly.", "The crystal's relaxation moved far from the starting structure.", "Through its 5 Cl, Ga shares corners with 6 Pa. Through its 6 Cl, Pa shares corners with 6 Ga and 2 Pa (Pa–Cl–Pa 151°).", "The formation energy is relative to α-Ga, tetragonal Pa and Cl₂ molecules.", "The PaCl₄ in the mixture lies 2 meV per atom below a measured form, which is in space group I4_1/amd (COD 4031206).", "The GaCl₂ in the mixture lies 30 meV per atom below a measured form, which is in space group Pnna (COD 2107309).", "The magnetic order is undecided, since the lowest states are too close to rank with confidence.", "The gap depends on the order: in r²SCAN+rVV10 and on the same k-points, another state, with a net moment of 1.0 μB per formula unit, has a gap that is 0.13 eV narrower.", "The band gap is direct, at the zone-boundary point k = (0.5, 0.5, 0). The valence bands are as high at the zone-boundary point k = (1, 0, −0.5), to within 0.01 eV. r²SCAN puts the filled 5f levels of protactinium too high and the empty ones too low, so the real gap may be much wider than r²SCAN's, as it was by 1.5 to 2 eV in our tests of three dioxides. Here k is in the reciprocal axes of the conventional cell."]}, "run_times": {"relaxation_and_ground_state": ["The learned potential PET-MAD, first guess at the structure, which DFT may not use (14 atoms): 10 s on 4 vCPUs (AMD EPYC).", "r²SCAN+rVV10 single point, 13 runs (spin-polarised): from 6 s (14 atoms, 16 k-points, light settings) to 39 s (28 atoms, 24 k-points, light settings) on 16 vCPUs (Intel Xeon), summing to 3.5 min.", "r²SCAN+rVV10 single point, 6 runs (14 atoms): from 8 s (16 k-points, light settings) to 37 s (18 k-points, spin-polarised) on 4 vCPUs (Intel Xeon), summing to 2.4 min.", "r²SCAN+rVV10 relaxation, 6 runs (14 atoms, spin-polarised): from 8 s (16 k-points, 2 steps) to 40 s (30 k-points, 11 steps) on 16 vCPUs (Intel Xeon), summing to 2.7 min.", "r²SCAN+rVV10 single point with band energies, 3 runs (14 atoms, spin-polarised): from 15 s (16 k-points, bands at 20 k-points) to 70 s (98 k-points, bands at 132 k-points) on 16 vCPUs (Intel Xeon), summing to 2.5 min.", "r²SCAN+rVV10+SOC single point with band energies, 2 runs (14 atoms, 16 k-points): 47 s (bands at 20 k-points) and 49 s (with a search for the band edges over many further k-points) on 16 vCPUs (Intel Xeon).", "Together these used 2.9 vCPU-hours."]}}